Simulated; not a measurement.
{"formula": "EuO2", "space_group": "C2/m", "property": "refractive index and optical absorption", "method": {"name": "r²SCAN by independent particles, moved to HSE06's gap, without excitons, local fields, phonons or spin–orbit coupling", "program": "dft", "known_error": "We have no test on magnets, and in our tests on 54 other crystals with direct gaps over 1.2 eV, it missed the refractive index measured below the gap by 3% on average."}, "notes": ["Spin–orbit coupling, which is left out, splits a partly filled f shell, and may change the gap and this spectrum markedly.", "The onsets share the error of HSE06's gap. We have no test on trivalent europium, whose empty 4f level may set the gap, and in our tests on three chalcogenides of divalent europium, whose gaps start from 4f levels, HSE06 was 1 to 1.5 eV narrower than the measured gap.", "The remaining notes are on the crystal's structure and ground state.", "r²SCAN puts Eu's filled 4f levels too high, which narrows the gap of a compound of divalent Eu or closes it, and its volume can be 5% too small. It also binds trivalent Eu too weakly, by about 0.6 eV for each Eu atom beyond its usual error, in our test against measurement.", "Beside the open 4f shell of trivalent Ce, Eu or Yb, the gap in r²SCAN usually opens at the 4f levels, and was 4 to 8 times too narrow in our tests on five oxides.", "r²SCAN can choose the wrong magnetic order, or give one to a crystal that really has none."], "caution": "Some of these results are doubtful; see the notes after them.", "values": {"refractive_index_at_long_wavelengths": 2.03, "electronic_permittivity": 4.13, "refractive_index_at_589_nm": 2.1, "refractive_index_at_589_nm_by_polarisation": {"along b": 2.03, "along c": 2.12, "perpendicular to the bc plane": 2.16}, "birefringence_at_long_wavelengths": 0.114, "birefringence_at_589_nm": 0.133, "abbe_number": 17, "onset_of_direct_absorption_at_1_per_μm_eV": 3.35, "onset_above_band_gap_eV": 0.01, "onset_of_direct_absorption_at_10_per_μm_eV": 3.62, "direct_absorption_at_589_nm_per_μm": 0, "efficiency_of_an_ideal_solar_cell_0.5_μm_thick_by_direct_absorption_percent": 2.0}, "structure": {"cell": {"a": 6.521, "b": 3.978, "c": 6.408, "beta": 98.37}, "sites": [["Eu", "4i", 0.2032, 0, 0.2292], ["O", "4i", 0.1512, 0, 0.86], ["O", "4i", 0.4237, 0, 0.5737]], "relaxed_in": "r²SCAN", "starting_structure": "a guess, made by putting other elements into another crystal's structure, and relaxing or resizing it with learned potentials"}, "ground_state": {"method": "r²SCAN", "program": "dft", "energy_above_hull_meV_per_atom": 0, "magnetic_order": "antiferromagnetic", "kind_of_order_is_decided_in_this_method": false}, "notes_on_the_results": {"notes": ["Every transition is moved up by 2.81 eV, which makes the least direct gap 3.35 eV, as in HSE06. That is also its band gap, to within 0.02 eV.", "The transition across r²SCAN's least direct gap is weak: its Kane energy 2|p|²/m is 0.01 eV, as a mean over polarisations. No transition at that point up to 3.0 eV higher has a mean Kane energy of 1 eV.", "Some polarisation reaches 1 per μm at 3.35 eV, and at 3.51 eV all of them do, a spread of 0.16 eV. The first polarisation lies at 30° from c and the last at 35° from a, 87° apart.", "Up to 10 eV, the mean ε₂, smoothed by 0.1 eV, has peaks of 2.6 at 3.8 eV, 3.5 at 4.4 eV, 1.4 at 6.1 eV and 4.5 at 9.7 eV.", "The shift exceeds the gap that it corrects, so the strength of the absorption near the edge is uncertain. Where that absorption is strong, the index is uncertain too, even at long wavelengths. In a magnet one shift for all transitions is crude, and those within an ion's own shell, which colour many such crystals, are missing. Local fields, which are strong in a molecule or a molecular ion, would lower the index most along its bonds, and can halve the birefringence. r²SCAN misplaces the f levels of Eu, so the transitions from or to them are unreliable.", "The remaining notes are on the crystal's structure and ground state.", "Its Eu has a moment of about 6 μB, which marks it as trivalent, or nearly so. The real trivalent ion has no moment in its ground state, since its orbital moment, which is left out here, cancels its spin. r²SCAN also puts its one empty majority-spin 4f level at or just above the Fermi level, which closes any real gap or makes it far too narrow.", "The magnetic order is undecided, since the lowest states are too close to rank with confidence.", "The gap depends on the order: in r²SCAN and on the same k-points, another state, with a net moment of 6.0 μB per formula unit, has a gap that is 0.21 eV narrower."]}, "run_times": {"this_property": ["HSE06 single point with band energies (12 atoms, 60 k-points, bands at 6 k-points, spin-polarised): 15 s on 16 vCPUs (AMD EPYC).", "r²SCAN single point with independent-particle optics (12 atoms, 240 k-points, 60-point k-mesh for the optics, 142 bands, k·p interpolation between the k-points, spin-polarised): 35 s on 16 vCPUs (AMD EPYC).", "r²SCAN single point with independent-particle optics (12 atoms, 240 k-points, 1 k-point for the optics, 64 empty bands, spin-polarised): 14 s on 16 vCPUs (AMD EPYC).", "Together these used 17 vCPU-minutes."]}}